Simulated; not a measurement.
{"fragment": "NbCl5", "formula": "NbCl5", "covered_by": "I*, 8 in the cell, or 5.2 a nm²", "face": "NbSi₂(10-12)", "about": "Part of a network of reactions for the thermal atomic layer deposition of NbSi2 on itself. The slab was cut from the crystal at rev-vdW-DF2's lattice (a = 4.810, c = 6.607 Å), and is 7.6 Å thick, with its lowest 52% of atoms held and Si outermost. In rev-vdW-DF2 it had the lowest surface energy, by only 1 to 3%, of 24 endings of 6 low-index faces that aren't polar, each in its smallest cell, at chemical potentials midway between those of the film's equilibria with its two neighbouring solids. In rev-vdW-DF2's tests of this slab with Cl, CO and an adatom, a finer k-mesh than the energies' moved an energy of adsorption by up to 0.006 eV (0.5%), a wider cell (where the site was the same) by 0.01 eV (1.0%), and more held layers by 0.03 eV (2.5%), where the percentages are of those energies' mean size.", "method": "Plane-wave PAW DFT in our DFT code. rev-vdW-DF2 made the structures and vibrations, from starts that learned potentials proposed, and r²SCAN+rVV10, optB88-vdW and RPBE are single points on those structures. optB88-vdW is close kin to rev-vdW-DF2, so their agreement shows little. RPBE has no dispersion, so it binds large fragments too weakly, to the slab and to each other. A star marks what is adsorbed. Energies are electronic, with no zero-point energy unless they say so. PET-MAD ran with D3 dispersion. The slab is Nb27Si60, with its lowest 45 atoms held, in a cell of 1.53 nm² by 27.5 Å, with a dipole correction. Its k-mesh is 2×2 shifted for structures and 3×3 shifted for energies, which are extrapolated from a Gaussian smearing of 0.2 eV. Each energy had a search for lower electronic states. rev-vdW-DF2's also tested for a magnet, and the other methods have spin only where it found one. In a bond or a structure the slab's atoms are marked (s) and the layer's (l), and z is from the slab's highest atom under the layer alone. Atoms count as bonded within 1.22 times the sum of their covalent radii plus 0.1 Å, and hollows of different stacking aren't told apart. Wavenumbers are with the slab held still, so by the reduced mass the stretch of a bond to one of its atoms is too low, by up to about half where that atom is much the lighter. The layer is held still too, so the stretch of a heavy atom's bond to one of its light atoms can be several times too low. The layer's copies are spectators, and whatever the equation names is added to them. Every structure has that same count, which stay whole on the slab but are arranged anew, and its energy is taken against the layer alone, as its own search arranged it, which needn't be the lowest way. What is added can squeeze the spectators into the rest of a small cell, which can cost more than on a wide face at this coverage. Only a metal atom that is added, bare or in a complex, may bond to spectators, and not if one of its ligands is their like. Any other bond to one counts as another species, and so as another step. Whether such a layer would form, or last at a process's temperature, isn't tested here.", "the_layer_alone_in_rev-vdW-DF2": {"copies_by_their_bonds": {"I to 1 Nb and 1 Si": 6, "I to 1 Si": 2}}, "known_errors": ["Against 9 binding energies of H, O and small molecules on Ru, Rh and Ir, derived from measurements, the mean absolute error was 0.33 eV (29% of the mean size) in rev-vdW-DF2, 0.49 (43%) in r²SCAN+rVV10, 0.33 (29%) in optB88-vdW and 0.29 (25%) in RPBE. In rev-vdW-DF2, all of them were too strong. RPBE's error is mostly that of NH₃ and two alkanes, which it binds too weakly or not at all. In rev-vdW-DF2, 7 differences between them of over 0.2 eV (0.61 on average) were 25% off, and 100% had the right sign. So rev-vdW-DF2 missed our pass mark (0.2 eV and 25%, with differences under 50% off and 85% right in sign). Trends between faces are barely tested. No measured case had a halogen, a precursor or a large ligand, or was on Mo or a compound.", "In all 26 whole reactions that were checked against tabulated enthalpies (of metal halides, carbonyls and RuO₄), all four methods put the way from the gaseous precursor to the film too far uphill, by a mean 1.6 to 1.9 eV a molecule (47% to 57% of the mean size). Their spread doesn't show this error, and how it's shared among the steps is unknown.", "That check is of clean faces. Among spectators only two values were checked, water's binding among O on Ru and CO's barrier to burning among O on Rh (with 0.44 of a layer, against the measured 0.5), and the mean absolute error was 0.18 eV (20% of the mean size) in rev-vdW-DF2, 0.33 (37%) in r²SCAN+rVV10, 0.18 (21%) in optB88-vdW and 0.27 (30%) in RPBE. These are too few for a pass.", "A lower arrangement may exist. A fragment that is no step's reactant has seldom had such a start.", "Of 161 random states and tops on covered faces, a search twice as long from another seed found one lower by over 0.1 eV for 29 (18%), by 1.12 eV at most, and only a higher one for 25. It found one for 1 of the 2 that had none.", "In 14 random cases with no spin in the narrower cells, VASP's r²SCAN+rVV10 gave the saddles' heights over their two ends within 0.008 eV of this program's on average (1.0% of their mean size), and 0.04 eV at worst."], "search": "The learned potential PET-MAD relaxed 112 starts, and then 192 changes to the lowest. The starts brought the free molecule down onto the layer or into a hole in it, or took its poses from the clean face, so a lower form may lie behind a barrier. One more had DFT's state on the clean face, held while the spectators settled. Some were set aside, as two spectators came within bonding distance (5 starts); it broke up (3 starts). Another learned potential relaxed the lowest again. DFT relaxed 7 of the proposed structures.", "reaction": "NbCl5(g) → NbCl5*", "its_energy_eV": {"covered": {"rev-vdW-DF2": -0.78, "r²SCAN+rVV10": -0.86, "optB88-vdW": -0.96, "RPBE": 0.27, "range": "1.23 eV, 171% of their mean size (0.18 eV without RPBE)", "signs": "differ, but only by RPBE's"}, "clean": {"rev-vdW-DF2": -2.58, "r²SCAN+rVV10": -2.65, "optB88-vdW": -2.44, "RPBE": -0.85}}, "rise_from_the_clean_face_eV": {"rev-vdW-DF2": 1.8, "r²SCAN+rVV10": 1.79, "optB88-vdW": 1.48, "RPBE": 1.12, "range": "0.68 eV, 44% of their mean size (0.32 eV without RPBE)", "signs": "agree"}, "in_rev-vdW-DF2": {"bonded": "Cl to 1 Si", "bonded_on_the_clean_face": "Nb to 2 Nb and 5 Si; Cl to 1 Si (×2); Cl to 1 Nb (×2)", "bonds_to_the_slab_Å": {"Cl5–Si(s)": [2.45]}, "own_bonds_Å": {"Nb1–Cl2": 2.3, "Nb1–Cl3": 2.31, "Nb1–Cl4": 2.28, "Nb1–Cl5": 2.53, "Nb1–Cl6": 2.28}, "bader_charge_e": -0.46, "bader_charges_e": {"Nb1": 2.12, "Cl2": -0.5, "Cl3": -0.48, "Cl4": -0.5, "Cl5": -0.63, "Cl6": -0.47}, "work_function_eV": {"the_layer_alone": 4.75, "with_it": 5.12}, "moment_of_the_cell_μB": 0.52, "wavenumbers_cm-1": "17 22 26 37 44 54 64 79 118 137 142 151 173 205 345 377 403 411", "to_the_nearest_spectators_Å": ["Cl4–I(l) 3.62", "Cl2–I(l) 3.72", "Cl4–I(l) 3.83"], "structure_Å": "Nb1 0.00 0.00 4.50; Cl2 2.01 -1.11 4.57; Cl3 0.16 0.63 6.71; Cl4 -0.14 2.14 3.73; Cl5 -0.04 -0.73 2.08; Cl6 -1.96 -1.12 4.78; Si(s) -0.38 0.34 -0.10; I(l) -0.17 5.21 1.80; I(l) 3.92 -0.99 1.38; I(l) -3.41 1.49 1.84"}, "notes": ["NbCl5* is bound differently on the clean face (Nb to 2 Nb and 5 Si; Cl to 1 Si (×2); Cl to 1 Nb (×2)), so the two faces' values are of unlike states."], "doubts": ["Some of these results are doubtful; see the notes after them."], "notes_on_the_results": {"doubts": ["On PET-MAD 14 of 112 starts of NbCl5* on the clean face broke up, so it may split as it lands. Its state is only the lowest that stayed whole."]}, "run_times": ["a search for a fragment's layers with the learned potential PET-MAD (103 atoms): 1,825 s on 16 vCPUs (AMD EPYC).", "anneals by molecular dynamics, and relaxations with a learned potential, and not DFT (95 atoms): 102 s on one shared H100.", "relaxations with a learned potential, and not DFT, 2 runs (95 to 101 atoms): 1 to 2 s each on one shared H100.", "rev-vdW-DF2 relaxation of a slab in our DFT code, 12 runs (95 to 101 atoms): 63 to 810 s each on 16 vCPUs (AMD EPYC, Intel Xeon).", "rev-vdW-DF2 single point on a slab in our DFT code, with a search for lower electronic states, 4 runs (95 to 101 atoms): 45 to 353 s each on 16 vCPUs (AMD EPYC).", "a search for a fragment's poses with the learned potential PET-MAD (93 atoms): 1,149 s on 16 vCPUs (AMD EPYC).", "a search for a fragment's poses among spectators with the learned potential PET-MAD (101 atoms): 1,524 s on 16 vCPUs (Intel Xeon).", "a search for spectators' places around a held fragment with the learned potential PET-MAD (101 atoms): 207 s on 16 vCPUs (Intel Xeon).", "r²SCAN+rVV10 single point on a slab in our DFT code, with a search for lower electronic states, 2 runs (95 to 101 atoms): 211 to 383 s each on 16 vCPUs (AMD EPYC, Intel Xeon).", "optB88-vdW single point on a slab in our DFT code, with a search for lower electronic states, 2 runs (95 to 101 atoms): 61 to 77 s each on 16 vCPUs (AMD EPYC).", "RPBE single point on a slab in our DFT code, with a search for lower electronic states, 2 runs (95 to 101 atoms): 89 to 108 s each on 16 vCPUs (Intel Xeon).", "rev-vdW-DF2 single point on a slab in our DFT code, with a search for lower electronic states (101 atoms): 127 s on 32 vCPUs (AMD EPYC).", "rev-vdW-DF2 force constants of an adsorbate by finite differences in our DFT code (101 atoms): 1,770 s on 16 vCPUs (Intel Xeon).", "r²SCAN+rVV10 single point on a slab in our DFT code, with a search for lower electronic states (101 atoms): 265 s on 32 vCPUs (AMD EPYC).", "optB88-vdW single point on a slab in our DFT code, with a search for lower electronic states (101 atoms): 138 s on 32 vCPUs (AMD EPYC).", "RPBE single point on a slab in our DFT code, with a search for lower electronic states (101 atoms): 98 s on 32 vCPUs (AMD EPYC).", "rev-vdW-DF2 relaxation with a molecule's height held in our DFT code, with the learned potential PET-MAD choosing the steps, 2 runs (101 atoms): 317 to 321 s each on 16 vCPUs (AMD EPYC, Intel Xeon)."]}